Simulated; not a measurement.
{"formula": "Ca4CoSn8", "space_group": "Pmm2", "property": "plasma frequency and Fermi velocity", "method": {"name": "r²SCAN", "program": "The DFT code and BoltzTraP2 26.3.1", "known_error": "In our tests on 28 metals, its plasma frequencies missed the measured ones by 13% in the median and were mostly too high, most of all in the magnets Fe and FeSn, at 1.7 and 2.6 times the measured."}, "notes": ["BoltzTraP2 interpolated the bands from 1890 irreducible k-points. The sums over the Fermi surface are at 300 K, without spin–orbit coupling. The plasma frequency is Drude's, unscreened. All electrons are taken to have one mean free path λ, which isn't calculated. Correlations that make electrons heavier are left out.", "The remaining notes are on the crystal's structure and ground state.", "r²SCAN puts the magnetic metals Cr, Fe and Co too low in energy beside many of their compounds, so one that has been made can seem unstable, most of all where that element is among its competing phases."], "structure": {"cell": {"a": 4.522, "b": 4.644, "c": 16.159}, "sites": [["Ca", "1a", 0, 0, 0], ["Ca", "1b", 0, 0.5, 0.4898], ["Ca", "1c", 0.5, 0, 0.1789], ["Ca", "1d", 0.5, 0.5, 0.6942], ["Co", "1a", 0, 0, 0.7994], ["Sn", "1a", 0, 0, 0.3391], ["Sn", "1a", 0, 0, 0.6453], ["Sn", "1b", 0, 0.5, 0.1565], ["Sn", "1b", 0, 0.5, 0.8603], ["Sn", "1c", 0.5, 0, 0.5283], ["Sn", "1c", 0.5, 0, 0.8524], ["Sn", "1d", 0.5, 0.5, 0.0195], ["Sn", "1d", 0.5, 0.5, 0.3228]], "relaxed_in": "r²SCAN", "starting_structure": "a calculated one from the Alexandria database"}, "values": {"plasma_frequency_eV": 3.52, "rms_fermi_velocity_1e5_m_per_s": 5.05, "resistivity_times_mean_free_path_1e-16_ohm_m2": 22.4, "lowest_plasma_frequency_eV": 1.87, "highest_plasma_frequency_eV": 4.34, "resistivity_times_mean_free_path_along_best_axis_1e-16_ohm_m2": 15.2, "resistivity_times_mean_free_path_along_worst_axis_1e-16_ohm_m2": 62.7}, "ground_state": {"method": "r²SCAN", "program": "dft", "energy_above_hull_meV_per_atom": 106, "magnetic_order": "none"}, "notes_on_the_results": {"notes": ["The plasma frequency is 4.34 eV along a, 3.85 along b and 1.87 along c, with a root mean square of 3.52. On their own k-mesh, these sums have 0.49 states per eV and atom at the Fermi level.", "The resistivity times λ is 15.2 × 10⁻¹⁶ Ω m² along a, 19.1 along b and 62.7 along c, with a harmonic mean of 22.4."]}, "run_times": {"this_property": ["r²SCAN single point with band energies, 10 runs (13 atoms, 140 k-points): from 20 s (bands at 48 k-points) to 78 s (bands at 290 k-points) on 16 vCPUs, summing to 9.0 min.", "BoltzTraP2, band interpolation and Boltzmann transport, 5 runs (13 atoms, 9 bands): from 3 s (48 irreducible k-points) to 19 s (1,890 irreducible k-points) on 4 vCPUs (Intel Xeon), summing to 36 s.", "Together these used 2.4 vCPU-hours."]}}